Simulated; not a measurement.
{"formula": "YScO2S", "space_group": "P2_1/m", "property": "electric field gradients and quadrupole couplings", "method": {"name": "r²SCAN", "program": "dft", "known_error": "In our tests on 74 crystals, 83 quadrupole couplings of various elements lay typically 10% from the measured ones, and within 25% four times in five, though small ones can be far off."}, "notes": ["The gradients are for atoms at rest. Vzz is the tensor's principal value of largest size. A coupling is the size of eQVzz/h, for the isotope's tabulated quadrupole moment Q (Stone, IAEA, INDC(NDS)-0833, 2021). A site's number counts its element's sites in the structure's order.", "The remaining notes are on the crystal's structure and ground state.", "The gap in r²SCAN is typically 20 to 30% too narrow, by our tests."], "caution": "Some of these results are doubtful; see the notes after them.", "values": {"sites": {"Y": {"Vzz_1e21_V_per_m2": 3.99, "asymmetry": 0.36}, "Sc": {"Vzz_1e21_V_per_m2": 5.2, "asymmetry": 0.45, "Vzz_axis": "along a", "isotope": "45Sc", "quadrupole_coupling_size_MHz": 27.6, "highest_NQR_line_MHz": 5.8}, "O1": {"Vzz_1e21_V_per_m2": 0.85, "asymmetry": 0.55, "isotope": "17O", "quadrupole_coupling_size_MHz": 0.525, "highest_NQR_line_MHz": 0.15}, "O2": {"Vzz_1e21_V_per_m2": 1.45, "asymmetry": 0.19, "isotope": "17O", "quadrupole_coupling_size_MHz": 0.9, "highest_NQR_line_MHz": 0.268}, "S": {"Vzz_1e21_V_per_m2": -2.0, "asymmetry": 0.99, "isotope": "33S", "quadrupole_coupling_size_MHz": 3.35, "highest_NQR_line_MHz": 1.93}}}, "structure": {"cell": {"a": 6.339, "b": 3.925, "c": 7.295, "beta": 113.56}, "sites": [["Y", "2e", 0.1925, 0.25, 0.4417], ["Sc", "2e", 0.1609, 0.25, 0.9396], ["O", "2e", 0.9591, 0.25, 0.0985], ["O", "2e", 0.9935, 0.25, 0.6365], ["S", "2e", 0.5216, 0.25, 0.268]], "relaxed_in": "r²SCAN", "starting_structure": "a calculated one from the Alexandria database"}, "ground_state": {"method": "r²SCAN", "program": "dft", "energy_above_hull_meV_per_atom": 51, "magnetic_order": "none"}, "notes_on_the_results": {"notes": ["Where the asymmetry is near 1, Vzz's sign and axis say little."]}, "run_times": {"this_property": ["r²SCAN single point with electric field gradients (10 atoms, 240 k-points): 15 s on 4 vCPUs (AMD EPYC)."]}}